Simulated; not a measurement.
{"formula": "CsMgH3", "space_group": "R-3m", "property": "point defect", "of": {"defect": "Ba on Cs's site", "site": ["Cs", "6c", 0, 0, 0.2132]}, "method": {"name": "r²SCAN supercell at one k-point, searched from several starting structures in PBEsol, corrected for its size, and set against HSE06's band edges", "program": "VASP 6.6.1, with our DFT code for the band edges and the permittivity, and pydefect 0.10.1 for the correction"}, "notes": ["Charges from +1 to −1 were calculated, in a supercell of 60 atoms whose images lie 10.3 Å apart. There, at one mean-value k-point, away from Γ, VASP relaxed twelve defect structures with PBEsol, and then, with r²SCAN, the best at each charge that the defect held. A relaxation stops, often at its first step in the second functional, once it is predicted to gain under 4 meV more in the first or 8 meV in the second, and that gain is counted. One that runs out of steps may have up to 50 meV left. The size correction (after Kumagai and Oba) uses a static permittivity of 7.9. Of two sites it is on the one that is lowest at a charge of +1, by 0.05 eV in PBEsol. Its other charges were started only there, and on another site its levels may differ.", "The remaining notes are on the crystal's structure and ground state.", "The measured crystal that matches it was made under high pressure, and may be only metastable at normal pressure.", "The gap in r²SCAN is typically 20 to 30% too narrow, by our tests."], "caution": "Some of these results are doubtful; see the notes after them.", "values": {"host_band_gap_eV": 3.67, "stable_charges": [1, 0], "further_charges_may_be_stable": true, "transition_levels": [{"charges": "+1/0", "above_valence_band_eV": null, "below_conduction_band_eV": null}], "formation_energy_with_fermi_level_at_valence_band_top_eV": {"+1": -2.25, "0": null, "-1": 5.99}, "formation_energy_with_fermi_level_in_mid_gap_eV": -0.42, "growth_for_these_energies": {"chemical_potentials_from_elements_at_0_K_eV": {"Ba": -1.6, "Cs": -0.45}, "in_equilibrium_with": ["elemental Mg", "solid Cs₄Mg₃H₁₀ from the Materials Project", "solid Ba₂Mg₇H₁₈ (structure by analogy)"]}, "unpaired_electrons": {"+1": 0, "0": 1}}, "structure": {"cell": {"a": 6.232, "c": 22.249}, "sites": [["Cs", "3a", 0, 0, 0], ["Cs", "6c", 0, 0, 0.2132], ["Mg", "3b", 0, 0, 0.5], ["Mg", "6c", 0, 0, 0.3791], ["H", "9e", 0.5, 0, 0], ["H", "18h", 0.1362, 0.8638, 0.5591]], "relaxed_in": "r²SCAN", "starting_structure": "a measured one, of the deuterated compound, from the Crystallography Open Database"}, "ground_state": {"method": "r²SCAN", "program": "our DFT code", "energy_above_hull_meV_per_atom": 0, "magnetic_order": "none"}, "notes_on_the_results": {"notes": ["Aligned by the mean electrostatic potential, HSE06's valence-band top lies 0.41 eV below r²SCAN's, and its conduction-band bottom 0.02 eV above r²SCAN's, whose gap is 3.25 eV with the supercell's settings. Unless it is said below, a deep level stays put while those edges move, so its depth changes by that edge's shift.", "It isn't known whether the defect can turn negative.", "At a charge of +1, it has 12 H at 2.91 to 3.16 Å and 4 Mg at 3.57 to 3.69 Å, where Cs had 12 H at 3.15 to 3.22 Å and 4 Mg at 3.69 to 3.74 Å. At a charge of 0 the defect has the localised electron. 35% of its orbital is on one Mg, with 6% on another Mg nearby. The first Mg's 6 bonds to H, of 1.97 to 2.07 Å, lengthen by between 0.01 and 0.32 Å.", "By these energies the crystal can't form from H₂ at 1000 K and 1 bar (−0.71 eV for H), so the growth that needs the least of that gas is taken, whether or not it is the best.", "These further numbers aren't settled. The distortion that traps the electron costs 0.88 eV, so that its light would peak at 2.71 eV.", "At a charge of 0 the electron is loosely trapped. In our tests such ones came out up to 1.1 eV deeper than in HSE06, so that charge's energy and levels aren't settled.", "These numbers aren't settled, and are only for information. With the Fermi level at the valence-band top, the formation energy came out at 1.33 eV at a charge of 0. A localised carrier's energy is from an orbital of the distorted cell without it, and moves with its band edge from r²SCAN to HSE06. Counted from the valence-band top, the runs put the level (+1/0) at 3.59 eV.", "With the Fermi level less than 2.25 eV above the valence-band top its energy is below zero, so it would form until it had pushed the Fermi level back.", "Only the nearest neighbours are listed, so longer bonds may be left out. HSE06 often makes so wide a gap too narrow, by a few tenths of an eV or, in the widest, by over 2 eV, so levels may lie further from one edge or both than is given, and one just inside the true gap may be missed. The edges' error also passes into the formation energies of charged states, and of those with a shallow or localised carrier.", "Another form of this crystal is 3 meV per atom lower, so this one may be unstable to a distortion that this supercell can't hold."], "on_the_method": {"known_error": "Twenty donors' levels were 0.15 eV from measured ones on average, but the seven deeper than 0.1 eV were 0.4 off and the worst 1.4; formation energies were 0.5 eV off for Schottky and Frenkel pairs, nearly all in halides, and a like calculation of neutral oxygen vacancies was 0.8 eV off."}}, "run_times": {"this_property": ["Our DFT code, r²SCAN single point (15 atoms, 49 k-points): 6 s on 4 vCPUs (Intel Xeon).", "Our DFT code, HSE06 single point with band energies (15 atoms, 25 k-points, bands at 2 k-points): 21 s on 16 vCPUs (AMD EPYC).", "Our DFT code, r²SCAN single point with band energies (15 atoms, 108 k-points, bands at 4 k-points): 10 s on 4 vCPUs (Intel Xeon).", "Our DFT code, r²SCAN DFPT Γ-point phonons, permittivity and Born charges with their ground state (15 atoms, 49 k-points, further k-points of its own for the field's response): 17 s on 16 vCPUs (AMD EPYC).", "pydefect, finite-size charge corrections, 18 runs: 2 to 4 s each on 4 vCPUs (Intel Xeon), summing to 41 s.", "Its runs, timed or not, include those on the perfect crystal, and any on an element, but not those behind its hull of competing phases."]}}